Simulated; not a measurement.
{"formula": "Ce2GaNbN5", "space_group": "Cmc2_1", "property": "orbital make-up of the electronic states", "method": {"name": "r²SCAN, with Löwdin's projections of the states", "program": "our DFT code", "known_error": "In our tests on 61 crystals, our DFT code and VASP agreed within 0.05 eV on a centre and 1 point on a share nine times in ten, but another choice of orbitals often changes a share by 10 to 60% of itself, and typically moves a centre by 0.1 eV, or by 0.3 for an early metal's d and 0.7 for a metal's p."}, "notes": ["Our DFT code projects the states on free atoms' orbitals, made orthogonal by Löwdin's method, and our own script averages over energy, so counts and shares are approximate.", "A shell's centre is the mean energy of the middle 80% of its filled states, over all its element's atoms, and its marks are the means around their 10% and 90% points. Its count includes its share of the bonds, so a formally empty shell has one too.", "What a shell has below the lowest energy that is counted, as in the 2s bands of N, O and F, is left out, so its count can be short.", "Energies are from the Fermi level, and states are counted down to −12 eV, or −17 for Ga 4s. A shell may have gaps between its marks, so its centre is a mean and needn't be a level. Weight in a distant band can pull a mark far out, and the centre too.", "Densities of states are of both spins, and are converged to about 5%, except beside narrow peaks and in dips. Those at the Fermi level are averaged over about 0.1 eV, so beside a steep edge they take in its tail.", "The rest of the states lies in shells that aren't named, such as most elements' outer s, or in no orbital, as between the atoms. Most metals' empty p shells aren't projected on, so their neighbours' counts and shares take in part of that weight.", "The d shell of Ce is wide enough to take in part of the neighbours' states, so its weight in the filled states and at the Fermi level can be too high.", "These states are calculated without spin–orbit coupling, which would split Ce 4f.", "The remaining notes are on the crystal's structure and ground state.", "r²SCAN leaves the 4f electron of trivalent Ce at the Fermi level, which can make an insulator a metal. A partly filled 4f shell has several states in r²SCAN, and a calculation can end in one that is up to 0.1 eV per atom above the lowest."], "caution": "The crystal's structure or ground state is in some doubt; see the notes after the results.", "structure": {"cell": {"a": 3.267, "b": 13.656, "c": 10.175}, "sites": [["Ce", "4a", 0, 0.1185, 0], ["Ce", "4a", 0, 0.1314, 0.4203], ["Ga", "4a", 0, 0.4877, 0.2264], ["Nb", "4a", 0, 0.2187, 0.7017], ["N", "4a", 0, 0.0596, 0.6558], ["N", "4a", 0, 0.2846, 0.0598], ["N", "4a", 0, 0.2971, 0.3392], ["N", "4a", 0, 0.3626, 0.6966], ["N", "4a", 0, 0.4974, 0.9178]], "relaxed_in": "r²SCAN", "starting_structure": "a calculated one from the Alexandria database"}, "values": {"filled_shells": {"Ce 5d": {"electrons_per_atom": 1.5, "centre_eV": -3.75, "lower_mark_eV": -5.5, "upper_mark_eV": -2.0}, "Ce 4f": {"electrons_per_atom": 1.0, "centre_eV": -1.74, "lower_mark_eV": -3.8, "upper_mark_eV": -0.1}, "Ga 4s": {"electrons_per_atom": 0.7, "centre_eV": -8.52, "lower_mark_eV": -15.5, "upper_mark_eV": -4.0}, "Ga 4p": {"electrons_per_atom": 0.9, "centre_eV": -4.37, "lower_mark_eV": -6.0, "upper_mark_eV": -2.5}, "Nb 4d": {"electrons_per_atom": 2.9, "centre_eV": -4.22, "lower_mark_eV": -5.7, "upper_mark_eV": -1.8}, "N 2p": {"electrons_per_atom": 4.0, "centre_eV": -3.42, "lower_mark_eV": -5.5, "upper_mark_eV": -1.7}}, "states_at_the_fermi_level_per_eV_per_atom": 0.34, "mean_states_per_eV_per_atom_in_ranges_from_the_fermi_level": {"−1.5 to 0 eV": 0.17, "−0.3 to 0 eV": 0.23, "0 to 0.3 eV": 0.79, "0 to 1.5 eV": 2.01}, "shares_at_the_fermi_level_percent": {"Ce 4f": 84, "Nb 4d": 8, "Ce 5d": 4, "N 2p": 3, "the rest": 1}, "states_at_the_fermi_level_per_eV_per_atom_of_its_element": {"Ce 5d": 0.068, "Ce 4f": 1.29, "Ga 4s": 0.001, "Ga 4p": 0.003, "Nb 4d": 0.23, "N 2p": 0.021}}, "ground_state": {"method": "r²SCAN", "program": "our DFT code", "energy_above_hull_meV_per_atom": 71, "magnetic_order": "antiferromagnetic", "kind_of_order_is_decided_in_this_method": false}, "notes_on_the_results": {"notes": ["Within 1.5 eV of the Fermi level the density of states, per eV and atom and averaged over about 0.1 eV, is highest (3.88) at +0.65 eV. It stays above half of that from +0.28 to +1.18 eV. Within 1.5 eV of the Fermi level it is lowest (0.030) at −0.95 eV.", "The remaining notes are on the crystal's structure and ground state.", "The magnetic order is undecided, since the lowest states are too close to rank with confidence. DFT often gives a metal weak moments that the real one lacks, so this one's may not be real.", "The pattern of the opposed spins is in doubt, since the order that was lowest in rougher runs seems to lack a change of structure by which the ground state gained."]}, "run_times": {"this_property": ["Our DFT code, r²SCAN single point with density of states (72 atoms, 80 k-points, 392-point k-mesh for the density of states, spin-polarised): 99 min on 16 vCPUs (AMD EPYC)."]}}